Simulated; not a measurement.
{"formula": "Sr2BN2Br", "space_group": "R-3m", "property": "phonon spectrum", "method": {"name": "harmonic phonons by finite displacements in r²SCAN", "program": "The DFT code for the forces and phonopy 4.13 for the interpolation, with our own scripts for the force constants and sums", "known_error": "In our tests of r²SCAN on insulators without moments, the highest optical frequency at Γ, without any longitudinal shift, was typically 1.3% from the measured one (91 crystals) and the entropy at 298 K 1.2% (62), with nine in ten within about 6 and 4%, but one soft polar mode was 30% too low."}, "notes": ["The force constants are from frozen waves at 8 distinct wavevectors, on a superlattice that is at least 16 Å across.", "The LO–TO splitting is from Born charges and ε∞ found by perturbation theory with r²SCAN.", "The optical frequencies at Γ are without the shift of the longitudinal modes.", "The sums over the modes are given whether or not the crystal survives to each temperature, and leave out anharmonicity and thermal expansion.", "An instability between the calculated wavevectors could be missed, as could a weak one to a uniform strain.", "The Debye temperature is that of a Debye spectrum with the same mean frequency, and can lie far from the usual one, which rests on the sound waves.", "The dispersion's lines are in the reciprocal axes of the conventional cell, and run from Γ up to the wave that doubles the primitive cell. A point with * is interpolated, which is least sure for the lowest branches, and can make a real mode imaginary. At ζ = 0 the longitudinal modes have their shift for that direction.", "Wavevectors q are in the reciprocal axes of the conventional cell.", "The remaining notes are on the crystal's structure and ground state.", "The gap in r²SCAN is typically 20 to 30% too narrow, by our tests."], "structure": {"cell": {"a": 4.121, "c": 26.585}, "sites": [["Sr", "6c", 0, 0, 0.252], ["B", "3a", 0, 0, 0], ["N", "6c", 0, 0, 0.0505], ["Br", "3b", 0, 0, 0.5]], "relaxed_in": "r²SCAN", "starting_structure": "a calculated one from the Materials Project"}, "values": {"has_imaginary_modes": false, "highest_frequency_cm-1": 1806, "optical_frequencies_at_gamma_cm-1": [53, 53, 80, 80, 124, 153, 236, 281, 281, 304, 304, 601, 601, 1056, 1754], "highest_longitudinal_frequency_at_gamma_cm-1": 1806, "frequencies_at_zone_boundary_cm-1": {"q = (0, 0, 3/2)": [25, 25, 43, 43, 78, 82, 82, 88, 172, 281, 281, 291, 304, 304, 601, 601, 1056, 1806], "q = (0, 1/2, 1)": [63, 71, 89, 92, 93, 100, 114, 137, 193, 216, 272, 297, 321, 370, 603, 614, 1052, 1694], "q = (1/2, 0, 1/2)": [74, 74, 83, 87, 95, 102, 115, 151, 180, 217, 272, 297, 326, 365, 603, 614, 1052, 1695]}, "dispersion_cm-1": {"(ζ, 0, 0)": {"ζ = 0": [0, 0, 0, 53, 53, 80, 90, 124, 153, 236, 281, 304, 304, 363, 601, 612, 1056, 1754], "ζ = 3/8*": [69, 69, 78, 87, 94, 105, 114, 134, 172, 219, 273, 298, 334, 360, 603, 614, 1052, 1702], "ζ = 3/4": [51, 52, 73, 80, 85, 97, 117, 124, 144, 230, 276, 301, 325, 360, 602, 612, 1054, 1727], "ζ = 9/8*": [37, 45, 50, 62, 71, 83, 94, 107, 153, 253, 280, 304, 313, 334, 601, 606, 1054, 1771], "ζ = 3/2": [63, 71, 89, 92, 93, 100, 114, 137, 193, 216, 272, 297, 321, 370, 603, 614, 1052, 1694]}, "(ζ, ζ, 0)": {"ζ = 0": [0, 0, 0, 53, 53, 80, 90, 124, 153, 236, 281, 304, 304, 363, 601, 612, 1056, 1754], "ζ = 1/6*": [50, 70, 83, 91, 95, 106, 109, 116, 149, 224, 278, 302, 344, 346, 603, 613, 1053, 1714], "ζ = 1/4": [70, 78, 89, 107, 108, 114, 124, 125, 171, 215, 281, 301, 331, 353, 606, 612, 1052, 1695], "ζ = 1/3*": [73, 74, 102, 103, 103, 122, 135, 149, 167, 213, 290, 291, 340, 341, 610, 610, 1051, 1689], "ζ = 1/2": [63, 71, 89, 92, 93, 100, 114, 137, 193, 216, 272, 297, 321, 370, 603, 614, 1052, 1694]}, "(0, 0, ζ)": {"ζ = 0": [0, 0, 0, 53, 53, 80, 80, 142, 153, 281, 281, 290, 304, 304, 601, 601, 1056, 1806], "ζ = 3/8*": [8, 8, 23, 52, 52, 80, 80, 132, 159, 281, 281, 290, 304, 304, 601, 601, 1056, 1806], "ζ = 3/4*": [16, 16, 44, 49, 49, 81, 81, 117, 166, 281, 281, 291, 304, 304, 601, 601, 1056, 1806], "ζ = 9/8*": [22, 22, 45, 45, 64, 81, 81, 101, 171, 281, 281, 291, 304, 304, 601, 601, 1056, 1806], "ζ = 3/2": [25, 25, 43, 43, 78, 82, 82, 88, 172, 281, 281, 291, 304, 304, 601, 601, 1056, 1806]}}, "density_of_states": {"bin_width_cm-1": 100, "percent_of_modes": [26, 24, 14, 14, 0, 0, 11, 0, 0, 0, 6, 0, 0, 0, 0, 0, 3, 3, 0]}, "mean_frequency_cm-1": 353, "mean_frequency_by_element_cm-1": {"Sr": 125, "B": 758, "N": 511, "Br": 91}, "debye_temperature_of_the_mean_frequency_K": 678, "widest_gap_cm-1": 633, "branch_groups": [{"branches": 9, "range_cm-1": [0, 193], "kinetic_energy_percent": {"Sr": 59, "Br": 33}}, {"branches": 5, "range_cm-1": [213, 370], "kinetic_energy_percent": {"N": 70, "B": 17, "Sr": 13}}, {"branches": 2, "range_cm-1": [601, 614], "kinetic_energy_percent": {"B": 64, "N": 36}}, {"branches": 1, "range_cm-1": [1051, 1056], "kinetic_energy_percent": {"N": 100}}, {"branches": 1, "range_cm-1": [1689, 1806], "kinetic_energy_percent": {"B": 72, "N": 28}}], "zero_point_energy_meV_per_atom": 65.7, "vibrational_free_energy_meV_per_atom": {"50 K": 65, "100 K": 61, "200 K": 45, "298 K": 20, "600 K": -94, "1000 K": -299}, "vibrational_entropy_J_per_K_mol_atoms": {"50 K": 3.8, "100 K": 10.4, "200 K": 20.8, "298 K": 28.3, "600 K": 43.1, "1000 K": 55.0}, "isochoric_heat_capacity_J_per_K_mol_atoms": {"50 K": 6.9, "100 K": 12.4, "200 K": 17.4, "298 K": 19.7, "600 K": 22.6, "1000 K": 23.9}, "isochoric_specific_heat_at_298_K_J_per_g_K": 0.402, "mean_on_site_force_constant_N_per_m": {"Sr": 104, "B": 566, "N": 346, "Br": 42}, "rms_displacement_along_one_axis_at_298_K_Å": {"Sr": 0.107, "B": 0.103, "N": 0.114, "Br": 0.123}, "rms_displacement_along_one_axis_at_0_K_Å": {"Sr": 0.044, "B": 0.062, "N": 0.064, "Br": 0.05}, "rms_displacement_by_axis_at_298_K_Å": {"Sr": {"c": 0.118, "perpendicular to c": 0.101}, "B": {"c": 0.107, "perpendicular to c": 0.102}, "N": {"c": 0.107, "perpendicular to c": 0.117}, "Br": {"c": 0.112, "perpendicular to c": 0.128}}}, "ground_state": {"method": "r²SCAN", "program": "dft", "energy_above_hull_meV_per_atom": 0, "magnetic_order": "none"}, "notes_on_the_results": {"notes": ["The zone's boundary is listed only where a wave doubles the cell. The softest mode there has 56% of its kinetic energy on Sr and 34% on Br, and moves the atoms mostly perpendicular to c. Br moves furthest."]}, "run_times": {"this_property": ["r²SCAN single point, 26 runs: from 6 s (6 atoms, 128 k-points) to 20 s (12 atoms, 64 k-points) on 4 vCPUs (AMD EPYC), summing to 6.9 min.", "r²SCAN single point, 23 runs (24 atoms, 32 k-points): 9 to 14 s each on 16 vCPUs (AMD EPYC), summing to 4.7 min.", "r²SCAN DFPT permittivity and Born charges with their ground state (6 atoms, 100 k-points, further k-points of its own for the field's response): 14 s on 4 vCPUs (Intel Xeon 6975P-C).", "phonopy, phonon spectrum and thermal properties from given force constants (6 atoms): 3 s on 4 vCPUs (AMD EPYC).", "phonopy, phonon density of states from given force constants (6 atoms): 2 s on 4 vCPUs (AMD EPYC).", "phonopy, phonon dispersion from given force constants (6 atoms): 2 s on 4 vCPUs (AMD EPYC).", "Together these used 1.7 vCPU-hours."]}}